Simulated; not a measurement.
{"property": "migration barrier of a dopant or an impurity", "host": "WSe2", "host_structure": "bulk 2H", "guest": "P", "defect": "interstitial P", "charge": 0, "unpaired_electrons": 1, "choice_of_charge": "A rough first look in r²SCAN tried the charges +3, +1, 0 and −1, and set aside −1, for which it had no lowest form that held its carriers. This one was taken as the lowest of the rest over part of the gap. It needn't be the stable one at a given Fermi level.", "definition": "The highest point of the lowest path that was found on which the guest can travel without end in at least one direction, counted from the defect's lowest form (a form is a relaxed local minimum), at a fixed charge and spin. As for diffusion in equilibrium, the path needn't pass through that form, though a guest that starts there has to get out of it first. The guest may take a host atom's site while that atom stays beside it (within 3.3 Å for the lowest form, unless the path has a lower one, and about 4.7 Å on the way, or 0.3 Å more in the larger cell). It leaves out the energy to form the defect, and any trapping at others.", "method": "Plane-wave PAW DFT in our DFT code, on the host's measured lattice (Schutte et al., 1987, doi:10.1016/0022-4596(87)90057-0), with the supercell fixed and all atoms free, but for one far atom in each layer, whose two coordinates along the layer were fixed to keep the layers in register. Forms were relaxed from many starts and joined by climbing-image elastic bands, in r²SCAN at 420 eV, in 72 sites with one mean-value k-point. The search then went on from its low forms and hops in 192 sites with one mean-value k-point. In all it took 110 relaxations and 96 bands in r²SCAN. r²SCAN's barrier is from single points on the deciding structures, at 520 eV with 2×2×2 k-points. HSE06's adds to each of those the change from r²SCAN to HSE06 in the 72-site cell, where both relaxed the forms and the bands. HSE06 had no search of its own. The number of unpaired electrons was held, and a path on which it changes could be lower. There is no zero-point, thermal, spin–orbit or added dispersion term.", "known_errors": "Against measured barriers of interstitials, r²SCAN missed 13 in covalent semiconductors, mostly silicon, by 0.11 eV on average (at worst 0.75 too low); 5 of H, Li and He in TiO₂, SnO₂ and In₂O₃ by 0.42 eV on average (at worst 1.15 too low); and 10 loosely measured ones, most in nitrides, by 0.43 eV on average (at worst 1.15 too low). HSE06 did about as well. None was of a halogen or in HfO₂, ZrO₂ or Al₂O₃, and a measured barrier can include trapping or be along a harder direction. The search can miss a lower form or path. A second one, with other random starts and twice the effort, moved 3 of 97 barriers by over 0.1 eV. VASP, on the same structures, came within 0.02 eV of 18 r²SCAN barriers of closed-shell defects in hosts with a gap, on average, and 0.11 at worst.", "migration_barrier_eV": {"r2SCAN": 2.02, "HSE06": 2.06}, "r2SCAN_barrier_is_for_travel": "within the (0 0 1) plane", "directions": {"about": "These are r²SCAN's as relaxed, and those by extent count from form A. Directions and planes are in the conventional cell, and stand for their equivalents, which together may span more dimensions than one path does. All but the lowest had a lighter search, and so are upper bounds.", "r2SCAN_barriers_by_extent_of_travel_eV": {"within the (0 0 1) plane": 2.02, "in all three dimensions": 2.7}}, "path": {"about": "Structures and energies here are r²SCAN's as relaxed, before the final single points, and energies count from form A. A letter stands for all of a form's copies by symmetry, and a hop may be taken either way. Up to five of the lowest forms are listed, with those on the path. Other atoms than those named may lie well off their sites.", "forms": {"A": {"r2SCAN_energy_eV": 0.0, "is": "P 0.7 Å from a site of Se, with a displaced Se atom 2.1 Å from it. Nearest to the guest are 1 Se at 2.08 Å and 3 W at 2.33 to 2.35 Å."}, "B": {"r2SCAN_energy_eV": 1.55, "is": "P between the sites. Nearest to the guest are 3 W at 2.24 Å and 6 Se at 2.57 to 2.58 Å."}, "C": {"r2SCAN_energy_eV": 1.79, "is": "P between the sites. Nearest to the guest are 1 Se at 2.10 Å, 2 W at 2.50 to 2.51 Å and 2 Se at 2.55 to 2.56 Å."}, "D": {"r2SCAN_energy_eV": 1.9, "is": "P between the sites, with a displaced W atom 2.4 Å from it. Nearest to the guest are 2 Se at 2.29 Å and 3 W at 2.40 to 2.42 Å."}, "E": {"r2SCAN_energy_eV": 1.96, "is": "P between the sites. Nearest to the guest are 2 Se at 2.25 Å."}}, "hops": [{"hop": 1, "between": ["E", "E"], "largest_moves": "P by 1.7 Å", "r2SCAN_energies_along_it_eV": [1.97, 2.01, 2.02, 2.01, 1.97], "is_the_highest": true}], "a_sequence_of_hops_that_repeats": [1], "at_the_highest_saddle": "Nearest to the guest are 1 Se at 2.12 Å and 2 Se at 2.53 to 2.54 Å.", "r2SCAN_top_of_the_lowest_path_found_that_passes_through_A_as_relaxed_eV": 2.51}, "r2SCAN_as_relaxed_by_sites_in_the_supercell_eV": {"72": 2.0, "192": 2.02, "72, for the larger cell's form and saddle": 2.01}, "structures": {"about": "The cells are the host's measured ones. The atoms are those within 4.5 Å of the guest, in Å from it, as r²SCAN relaxed them. The saddle needn't lie beside the lowest form.", "space_group": "P6_3/mmc (194)", "conventional_cell_ang": [[3.282, 0.0, 0.0], [-1.641, 2.842, 0.0], [0.0, 0.0, 12.96]], "supercell_ang": [[13.128, 0.0, 0.0], [-6.564, 11.369, 0.0], [0.0, 0.0, 25.92]], "lowest_form": ["P 0.00 0.00 0.00", "Se -0.23 0.15 2.06", "W 1.71 -0.98 -1.22", "W -1.74 -0.97 -1.23", "W -0.02 2.00 -1.23", "Se -0.01 0.01 -2.87", "Se 1.61 -2.78 0.56", "Se 3.22 0.00 0.56", "Se -1.64 -2.78 0.55", "Se 1.59 2.82 0.55", "Se -3.26 0.00 0.54", "Se -1.62 2.83 0.54", "W -0.01 -3.78 -1.10", "W 3.27 1.90 -1.10", "W -3.29 1.91 -1.11", "Se 1.64 -2.91 -2.81", "Se 3.34 0.04 -2.81", "Se -1.66 -2.91 -2.81", "Se 1.69 2.90 -2.81", "Se -3.37 0.04 -2.82", "Se -1.71 2.91 -2.82", "Se 1.68 -0.97 4.05"], "highest_saddle": ["P 0.00 0.00 0.00", "Se 0.00 0.42 2.08", "Se 1.70 -0.53 -1.80", "Se -1.71 -0.53 -1.80", "Se 0.00 2.33 -1.74", "Se 1.64 -2.38 1.72", "Se -1.64 -2.38 1.72", "W 0.00 0.44 -3.42", "Se 3.25 0.41 1.72", "Se -3.25 0.41 1.72", "Se 0.00 -3.34 -1.69", "W 1.72 -0.57 3.50", "W -1.73 -0.57 3.50", "Se 1.62 3.25 1.71", "Se -1.62 3.25 1.71", "W 0.00 2.42 3.48", "Se 3.27 2.32 -1.69", "Se -3.28 2.32 -1.69", "W 1.64 -2.44 -3.39", "W -1.64 -2.44 -3.39"]}, "warnings_in_any_run_including_those_set_aside": {"cutoff_below_recommended": "The cutoff of 420 eV is below the recommended 500 eV.", "lost_moment": "An atom or the cell lost its initial magnetic moment.", "changed_spin": "The magnetic moment of an atom or the cell changed by 0.2 Bohr magnetons between two SCF runs.", "changed_orbitals": "An atom's p, d or f electrons moved to other orbitals or atoms between two SCF runs.", "neb_end_point": "The last end point has a residual force of 0.289 eV/Å, so the barrier from this end point is underestimated.", "neb_electronic_states": "The barrier may be based on energies from two different electronic states.", "barrier_in_doubt": "The path is highest at an end point, so it has no barrier, to the accuracy of force_tolerance."}, "run_times": ["a first look at one charge, with several r²SCAN relaxations side by side, in our DFT code (73 atoms): 803 s on 16 vCPUs (AMD EPYC).", "a stretch of the search, which is many r²SCAN relaxations and elastic bands, in our DFT code, 7 runs (73 atoms): 1,643 to 7,721 s each on 16 vCPUs (AMD EPYC).", "r²SCAN single point, in our DFT code, 2 runs (73 atoms): 30 to 39 s each on 16 vCPUs (AMD EPYC).", "a stretch of the search, which is many r²SCAN relaxations and elastic bands, in our DFT code, 3 runs (193 atoms): 3,183 to 8,027 s each on 32 vCPUs (AMD EPYC, Intel Xeon).", "r²SCAN single point, at the higher cutoff and on the finer mesh, in our DFT code, 2 runs (193 atoms): 631 to 714 s each on 32 vCPUs (AMD EPYC).", "relaxations in r²SCAN and then in HSE06, in our DFT code (73 atoms): 533 s on 16 vCPUs (AMD EPYC).", "elastic bands in r²SCAN and then in HSE06, with their ends' relaxations, in our DFT code (73 atoms): 2,690 s on 16 vCPUs (AMD EPYC).", "HSE06 single point, in our DFT code (73 atoms): 296 s on 16 vCPUs (AMD EPYC)."]}